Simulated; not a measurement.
{"formula": "BaCa3Cu", "space_group": "Pm-3m", "property": "relaxed structure and formation energy", "method": {"name": "r²SCAN", "program": "dft", "known_error": "On alloys and other crystals with few anions or none in our tests, it missed measured formation enthalpies by 0.05 eV per atom and volumes by 1.5% on average. Its competing phases and elements may have used any of our builds. Put on one zero, their energies agreed within 0.13 meV per atom in nine of ten, but about one magnetic run in fifty ended in another state."}, "notes": ["A learned potential took the relaxation's first steps, and DFT finished it. No distortion of lower symmetry was looked for, except any that an order of spins or orbitals brings, so the crystal may be unstable against one.", "The hull is built from a list of measured and predicted phases of these elements, in the same method. Most of those were relaxed by a learned potential and then loosely by DFT, which in a few left the potential's cell as it was.", "In our tests the cohesive energies of 22 transition metals missed by 0.4 eV per atom on average, and a compound carries its elements' errors in proportion.", "The states at the Fermi level are averaged over about 0.1 eV.", "The formation energy is relative to bcc Ba, fcc Ca and fcc Cu.", "Our list of phases has no other structure of this formula, so none was compared.", "r²SCAN can give a metal moments that are too large, or that the real one lacks, and can choose the wrong order."], "values": {"formation_energy_eV_per_atom": -0.009, "energy_above_hull_meV_per_atom": 41, "cohesive_energy_eV_per_atom": 2.45, "band_gap_eV": 0.0, "states_at_fermi_level_per_eV_per_atom": 0.66, "unenhanced_sommerfeld_coefficient_mJ_per_K2_per_mol_of_atoms": 1.56, "density_g_per_cm3": 2.67, "volume_Å3_per_atom": 39.95, "magnetic_order": "ferromagnetic", "kind_of_order_is_decided_in_this_method": true, "net_moment_μB_per_formula_unit": 0.2, "dimensions_of_bonding": 3, "is_polar": false, "nearest_neighbours_Å": {"Ca–Cu": 2.92, "Ba–Ca": 4.13}, "neighbours": {"Ba": "12 Ca at 4.13 Å [cuboctahedron]", "Ca": "2 Cu at 2.92 Å (180° apart), 4 Ba at 4.13 Å and 8 Ca at 4.13 Å", "Cu": "6 Ca at 2.92 Å [octahedron]"}, "lowest_mixture_of_other_formulas": [{"formula": "Ca2Cu", "space_group": "Pnma", "share_of_atoms": 0.6, "formation_energy_eV_per_atom": -0.084, "structure_is_from": "the Materials Project"}, {"formula": "Ba", "share_of_atoms": 0.2}, {"formula": "Ca", "share_of_atoms": 0.2}], "energy_above_that_mixture_meV_per_atom": 41}, "structure": {"cell": {"a": 5.846}, "sites": [["Ba", "1a", 0, 0, 0], ["Ca", "3c", 0, 0.5, 0.5], ["Cu", "1b", 0.5, 0.5, 0.5]], "relaxed_in": "r²SCAN", "before_relaxation": {"source": "a calculated one from the Alexandria database", "space_group": "Pm-3m", "cell": {"a": 5.834}, "sites": [["Ba", "1a", 0, 0, 0], ["Ca", "3c", 0, 0.5, 0.5], ["Cu", "1b", 0.5, 0.5, 0.5]]}}, "notes_on_the_results": {"notes": ["The relaxed crystal is itself among the listed phases, one from Alexandria."]}, "run_times": {"relaxation_and_ground_state": ["The learned potential PET-MAD, first guess at the structure, which DFT may not use (5 atoms): 12 s on 4 vCPUs (AMD EPYC).", "r²SCAN single point, 6 runs: from 5 s (5 atoms, 256 k-points, light settings) to 44 s (10 atoms, 128 k-points, spin-polarised, light settings) on 4 vCPUs (AMD EPYC), summing to 2.0 min.", "r²SCAN relaxation, 2 runs (5 atoms, 4 steps): 14 s (500 k-points) and 21 s (256 k-points, spin-polarised) on 4 vCPUs (AMD EPYC).", "r²SCAN relaxation (5 atoms, 500 k-points, spin-polarised, 2 steps): 12 s on 16 vCPUs (AMD EPYC).", "r²SCAN single point with band energies (5 atoms, 500 k-points, bands at 72 k-points, spin-polarised): 31 s on 4 vCPUs (AMD EPYC).", "Together these used 16 vCPU-minutes."]}}